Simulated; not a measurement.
{"formula": "LaGaOSe2", "space_group": "Pca2_1", "property": "phonon spectrum", "method": {"name": "harmonic phonons by finite displacements in r²SCAN", "program": "The DFT code for the forces and phonopy 4.13 for the interpolation, with our own scripts for the force constants and sums", "known_error": "In our tests of r²SCAN on insulators without moments, the highest optical frequency at Γ, without any longitudinal shift, was typically 1.3% from the measured one (91 crystals) and the entropy at 298 K 1.2% (62), with nine in ten within about 6 and 4%, but one soft polar mode was 30% too low."}, "notes": ["The force constants are from frozen waves at 8 distinct wavevectors, on a superlattice that is at least 11 Å across.", "The LO–TO splitting is from Born charges and ε∞ found by perturbation theory with r²SCAN.", "The optical frequencies at Γ are without the shift of the longitudinal modes.", "The sums over the modes are given whether or not the crystal survives to each temperature, and leave out anharmonicity and thermal expansion.", "An instability between the calculated wavevectors could be missed, as could a weak one to a uniform strain.", "The Debye temperature is that of a Debye spectrum with the same mean frequency, and can lie far from the usual one, which rests on the sound waves.", "The dispersion's lines are in the reciprocal axes of the conventional cell, and run from Γ up to the wave that doubles the primitive cell. A point with * is interpolated, which is least sure for the lowest branches, and can make a real mode imaginary. At ζ = 0 the longitudinal modes have their shift for that direction.", "Wavevectors q are in the reciprocal axes of the conventional cell.", "The remaining notes are on the crystal's structure and ground state.", "The gap in r²SCAN is typically 20 to 30% too narrow, by our tests."], "structure": {"cell": {"a": 6, "b": 12.294, "c": 5.978}, "sites": [["La", "4a", 0.0025, 0.0953, 0], ["Ga", "4a", 0.0787, 0.3985, 0.4099], ["O", "4a", 0.2507, 0.9986, 0.7469], ["Se", "4a", 0.0068, 0.7795, 1.0021], ["Se", "4a", 0.0279, 0.4155, 1.0062]], "relaxed_in": "r²SCAN", "starting_structure": "a calculated one from the Materials Project"}, "values": {"has_imaginary_modes": false, "highest_frequency_cm-1": 502, "optical_frequencies_at_gamma_cm-1": [45, 46, 70, 74, 79, 81, 82, 82, 88, 96, 96, 100, 100, 101, 104, 105, 106, 107, 116, 116, 119, 120, 120, 122, 123, 131, 153, 175, 181, 188, 196, 198, 206, 209, 212, 213, 215, 218, 236, 242, 243, 246, 251, 259, 261, 283, 284, 286, 292, 292, 305, 311, 379, 384, 447, 487, 488], "highest_longitudinal_frequency_at_gamma_cm-1": 502, "frequencies_at_zone_boundary_cm-1": {"q = (0, 1/2, 0)": [29, 29, 31, 31, 47, 54, 70, 78, 80, 89, 89, 90, 91, 93, 98, 98, 102, 105, 110, 110, 113, 115, 116, 116, 119, 120, 121, 123, 133, 156, 172, 181, 190, 196, 196, 207, 210, 212, 213, 215, 218, 236, 242, 243, 246, 251, 260, 261, 283, 286, 292, 292, 305, 310, 320, 379, 384, 486, 487, 502], "q = (0, 0, 1/2)": [52, 52, 62, 62, 68, 68, 73, 73, 84, 84, 86, 86, 96, 96, 96, 96, 104, 104, 109, 109, 111, 111, 119, 119, 119, 119, 129, 129, 158, 158, 172, 172, 176, 176, 201, 201, 206, 206, 218, 218, 238, 238, 249, 249, 250, 250, 285, 285, 297, 297, 298, 298, 329, 329, 345, 345, 446, 446, 453, 453], "q = (0, 1/2, 1/2)": [52, 52, 63, 63, 65, 65, 72, 72, 85, 85, 86, 86, 99, 99, 100, 100, 105, 105, 107, 107, 108, 108, 110, 110, 122, 122, 131, 131, 158, 158, 174, 174, 175, 175, 202, 202, 206, 206, 218, 218, 238, 238, 250, 250, 250, 250, 292, 292, 292, 292, 298, 298, 329, 329, 345, 345, 443, 443, 453, 453], "q = (1/2, 1/2, 0)": [53, 53, 57, 57, 66, 66, 72, 72, 83, 83, 87, 87, 97, 97, 103, 103, 104, 104, 106, 106, 109, 109, 112, 112, 119, 119, 130, 130, 158, 158, 170, 170, 174, 174, 200, 200, 211, 211, 218, 218, 230, 230, 251, 251, 252, 252, 290, 290, 293, 293, 296, 296, 324, 324, 348, 348, 443, 443, 454, 454], "q = (1/2, 0, 0)": [55, 55, 58, 58, 65, 65, 74, 74, 80, 80, 90, 90, 96, 96, 97, 97, 103, 103, 108, 108, 110, 110, 117, 117, 119, 119, 128, 128, 158, 158, 170, 170, 174, 174, 200, 200, 211, 211, 217, 217, 230, 230, 252, 252, 252, 252, 285, 285, 295, 295, 297, 297, 324, 324, 348, 348, 445, 445, 454, 454], "q = (1/2, 0, 1/2)": [71, 71, 71, 71, 78, 78, 78, 78, 89, 89, 89, 89, 92, 92, 92, 92, 101, 101, 101, 101, 109, 109, 109, 109, 114, 114, 114, 114, 171, 171, 171, 171, 191, 191, 191, 191, 214, 214, 214, 214, 247, 247, 247, 247, 291, 291, 291, 291, 319, 319, 319, 319, 329, 329, 329, 329, 427, 427, 427, 427], "q = (1/2, 1/2, 1/2)": [72, 72, 72, 72, 80, 80, 80, 80, 83, 83, 83, 83, 92, 92, 92, 92, 101, 101, 101, 101, 109, 109, 109, 109, 115, 115, 115, 115, 172, 172, 172, 172, 190, 190, 190, 190, 214, 214, 214, 214, 248, 248, 248, 248, 289, 289, 289, 289, 320, 320, 320, 320, 329, 329, 329, 329, 427, 427, 427, 427]}, "dispersion_cm-1": {"(ζ, 0, 0)": {"ζ = 0": [0, 0, 0, 46, 46, 70, 74, 79, 81, 82, 82, 88, 96, 96, 100, 100, 104, 105, 106, 106, 111, 116, 117, 119, 120, 120, 122, 123, 131, 153, 175, 181, 188, 196, 198, 206, 209, 213, 215, 217, 218, 236, 242, 243, 246, 251, 261, 283, 284, 286, 292, 292, 302, 311, 368, 379, 384, 447, 487, 488], "ζ = 1/4*": [30, 31, 49, 54, 63, 65, 74, 75, 79, 84, 87, 92, 92, 93, 97, 101, 103, 104, 106, 107, 109, 112, 117, 119, 121, 122, 126, 128, 133, 159, 168, 177, 183, 190, 193, 207, 209, 212, 215, 217, 226, 234, 247, 247, 252, 258, 272, 284, 286, 288, 294, 301, 304, 311, 364, 381, 398, 438, 476, 478], "ζ = 1/2": [55, 55, 58, 58, 65, 65, 74, 74, 80, 80, 90, 90, 96, 96, 97, 97, 103, 103, 108, 108, 110, 110, 117, 117, 119, 119, 128, 128, 158, 158, 170, 170, 174, 174, 200, 200, 211, 211, 217, 217, 230, 230, 252, 252, 252, 252, 285, 285, 295, 295, 297, 297, 324, 324, 348, 348, 445, 445, 454, 454]}, "(0, ζ, 0)": {"ζ = 0": [0, 0, 0, 45, 46, 70, 77, 79, 81, 81, 88, 88, 96, 98, 100, 100, 101, 105, 105, 106, 107, 116, 116, 119, 120, 120, 122, 123, 131, 153, 175, 181, 188, 196, 198, 207, 209, 212, 213, 216, 218, 236, 242, 243, 246, 251, 259, 261, 283, 286, 292, 293, 305, 311, 320, 379, 384, 487, 488, 502], "ζ = 1/4*": [16, 16, 25, 41, 42, 68, 72, 78, 80, 85, 86, 88, 95, 98, 98, 99, 101, 105, 107, 109, 109, 115, 117, 118, 119, 121, 121, 123, 132, 154, 174, 181, 189, 196, 197, 207, 209, 212, 213, 215, 218, 236, 242, 243, 246, 251, 260, 261, 283, 286, 292, 292, 305, 311, 320, 379, 384, 486, 488, 502], "ζ = 1/2": [29, 29, 31, 31, 47, 54, 70, 78, 80, 89, 89, 90, 91, 93, 98, 98, 102, 105, 110, 110, 113, 115, 116, 116, 119, 120, 121, 123, 133, 156, 172, 181, 190, 196, 196, 207, 210, 212, 213, 215, 218, 236, 242, 243, 246, 251, 260, 261, 283, 286, 292, 292, 305, 310, 320, 379, 384, 486, 487, 502]}, "(0, 0, ζ)": {"ζ = 0": [0, 0, 0, 45, 47, 70, 74, 79, 81, 81, 82, 88, 96, 97, 100, 101, 101, 104, 106, 107, 115, 116, 116, 119, 120, 120, 122, 123, 131, 153, 175, 181, 188, 196, 198, 206, 209, 212, 213, 215, 224, 236, 242, 243, 246, 251, 259, 283, 284, 286, 292, 293, 305, 310, 365, 379, 384, 447, 487, 488], "ζ = 1/4*": [31, 32, 53, 56, 64, 67, 70, 75, 81, 83, 89, 90, 92, 92, 94, 97, 102, 103, 108, 109, 113, 115, 117, 118, 120, 124, 127, 129, 132, 160, 168, 183, 183, 188, 192, 208, 209, 210, 212, 216, 234, 242, 245, 246, 247, 256, 276, 284, 285, 290, 294, 303, 304, 310, 370, 376, 396, 437, 477, 478], "ζ = 1/2": [52, 52, 62, 62, 68, 68, 73, 73, 84, 84, 86, 86, 96, 96, 96, 96, 104, 104, 109, 109, 111, 111, 119, 119, 119, 119, 129, 129, 158, 158, 172, 172, 176, 176, 201, 201, 206, 206, 218, 218, 238, 238, 249, 249, 250, 250, 285, 285, 297, 297, 298, 298, 329, 329, 345, 345, 446, 446, 453, 453]}}, "density_of_states": {"bin_width_cm-1": 25, "percent_of_modes": [0, 2, 8, 17, 18, 2, 5, 6, 8, 5, 4, 8, 5, 2, 2, 1, 1, 3, 2, 1]}, "mean_frequency_cm-1": 187, "mean_frequency_by_element_cm-1": {"La": 125, "Ga": 177, "O": 343, "Se": 145}, "debye_temperature_of_the_mean_frequency_K": 359, "widest_gap_cm-1": 0, "zero_point_energy_meV_per_atom": 34.8, "vibrational_free_energy_meV_per_atom": {"50 K": 34, "100 K": 30, "200 K": 11, "298 K": -18, "600 K": -150, "1000 K": -384}, "vibrational_entropy_J_per_K_mol_atoms": {"50 K": 3.9, "100 K": 11.6, "200 K": 24.2, "298 K": 33.0, "600 K": 49.7, "1000 K": 62.2}, "isochoric_heat_capacity_J_per_K_mol_atoms": {"50 K": 7.6, "100 K": 14.9, "200 K": 20.9, "298 K": 22.9, "600 K": 24.4, "1000 K": 24.7}, "isochoric_specific_heat_at_298_K_J_per_g_K": 0.299, "mean_on_site_force_constant_N_per_m": {"La": 155, "Ga": 161, "O": 118, "Se": 122}, "rms_displacement_along_one_axis_at_298_K_Å": {"La": 0.08, "Ga": 0.099, "O": 0.088, "Se": 0.098}, "rms_displacement_along_one_axis_at_0_K_Å": {"La": 0.034, "Ga": 0.044, "O": 0.059, "Se": 0.044}, "rms_displacement_by_axis_at_298_K_Å": {"La": {"a": 0.077, "b": 0.087, "c": 0.077}, "Ga": {"a": 0.106, "b": 0.09, "c": 0.101}, "O": {"a": 0.084, "b": 0.095, "c": 0.084}, "Se": {"a": 0.102, "b": 0.092, "c": 0.099}}}, "ground_state": {"method": "r²SCAN", "program": "dft", "energy_above_hull_meV_per_atom": 0, "magnetic_order": "none"}, "notes_on_the_results": {"notes": ["The zone's boundary is listed only where a wave doubles the cell. The softest mode there has 73% of its kinetic energy on La and 18% on Se, and moves the atoms mostly along c.", "The spectrum has no gap wider than 6 cm⁻¹."]}, "run_times": {"this_property": ["r²SCAN single point (20 atoms, 64 k-points): 46 s on 4 vCPUs (AMD EPYC).", "r²SCAN single point, 135 runs: from 18 s (20 atoms, 64 k-points) to 3.9 min (40 atoms, 32 k-points) on 16 vCPUs, summing to 2.1 h.", "r²SCAN DFPT permittivity and Born charges with their ground state (20 atoms, 48 k-points, further k-points of its own for the field's response): 58 s on 16 vCPUs (AMD EPYC).", "phonopy, phonon spectrum and thermal properties from given force constants (20 atoms): 3 s on 4 vCPUs (AMD EPYC).", "phonopy, phonon density of states from given force constants (20 atoms): 2 s on 4 vCPUs (AMD EPYC).", "phonopy, phonon dispersion from given force constants (20 atoms): 2 s on 4 vCPUs (AMD EPYC).", "Together these used 34 vCPU-hours."]}}